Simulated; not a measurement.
{"formula": "Zr3Zn3C", "space_group": "Fd-3m", "property": "a calculation that gave no result", "of": {"calculation": "a search for hops in a learned potential", "settings": {"ion": "Zn", "by": "interstitial"}}, "method": {"name": "a search for hops in a learned potential, for the crystal as relaxed in r²SCAN", "program": "UPET 0.3.1, and the DFT code"}, "structure": {"origin_choice": 2, "cell": {"a": 12.182}, "sites": [["Zr", "48f", 0.4342, 0.125, 0.125], ["Zn", "16c", 0, 0, 0], ["Zn", "32e", 0.2047, 0.2047, 0.2047], ["C", "16d", 0.5, 0.5, 0.5]], "relaxed_in": "r²SCAN", "starting_structure": "a calculated one from the Materials Project"}, "ground_state": {"method": "r²SCAN", "program": "dft", "energy_above_hull_meV_per_atom": 0, "magnetic_order": "none"}, "notes_on_the_results": {"notes": ["No barrier is given for interstitial Zn in all three directions, since the search in the learned potential failed to reach the saddle of a hop that may decide the barrier, and a second search, in PET-OMat, gave no sound path either. So DFT had no sound path to calculate. The search ran in the learned potential PET-MAD, in a supercell of 112 atoms that repeats every 12.2 Å, with the crystal's lattice held. The interstitial and its saddles were then relaxed again in a cell of 224 atoms (17.2 Å), whose energies are given. The interstitial can rest in several forms. Form A is at (0.12, 0.12, 0.62), with 6 Zr at 2.53 Å and 4 C at 2.63 Å. Form B, which is 0.50 eV higher, is at (0.15, 0.29, 0.10), with 4 Zn at 2.25 to 2.60 Å and 1 Zr at 2.44 Å. Energies are counted from the interstitial's lowest form. The interstitial's lowest hops are one from form B to form B, of 0.81 Å along ⟨110⟩, with its saddle at 0.52 eV; one from form B to form B, in which 2 atoms move together, by 1.77 and 1.76 Å, at 0.73 eV; one from form B to form B, of 2.69 Å, at 0.82 eV. Of 15 candidate hops, 4 were followed to a saddle, and 1 of those proved to be several hops in a row. The search dropped 1 of the 15 beforehand, for lying over about 5 eV halfway or for sliding to another resting place. As the potential relaxes them, without DFT, the hops that it followed to a saddle cross the crystal in all three directions at 0.82 eV, which is at best an upper limit. That figure doesn't count as a value. Halfway along, and roughly relaxed by the potential in the smaller cell, 2 hops whose saddles weren't reached lie at 0.59 eV and 0.73 eV. The search broke down there, so that is no result. The search was then repeated with PET-OMat as the potential. As the potential relaxes them, without DFT, the hops that it followed to a saddle cross the crystal in all three directions at 0.34 eV, which is at best an upper limit. That figure doesn't count as a value. Halfway along, and roughly relaxed by the potential in the smaller cell, one hop whose saddle wasn't reached lies at 0.36 eV. The search broke down there, so that is no result. Every barrier, place, length and energy here, but the perfect crystal's, comes from structures that the learned potential relaxed and DFT didn't. Fixed settings of the search for hops, unless a run says otherwise: BFGS relaxes the defect's forms to 0.015 eV/Å or for 150 steps, whichever comes first. Each hop is first relaxed halfway along, in up to 5 of the roomiest ways past the atoms in between. Only hops that may bear on a barrier, and a few more, get a band, by one of those ways. Another way gets one only if its middle lies below that band's top, so a lower way can be missed. A band starts with 5 to 9 images between its ends, and has springs of 1 eV/Å² and the improved tangent. FIRE moves it to 0.3 eV/Å or for 25 steps, and then, with its top image climbing and looser limits for the others, to 0.04 eV/Å or for 80 steps. A band that passes a resting place is split there. A top image that hasn't settled is then moved on its own, by BFGS. A hop is given up if its ends relax to other places, if over 0.12 eV/Å is left on its top image, or if an atom jumps over 2.2 Å between images. In a larger cell BFGS relaxes each form and saddle to 0.01 eV/Å or for 110 steps, with a saddle kept from moving along its unstable mode, or along its band if none is found. It counts as lost there if its fastest atom's distance to one of its 4 nearest neighbours changes by over 0.3 Å. Any band still running 120 minutes into the search is stopped, and so is any relaxation at 180 minutes. Fixed settings of the denser bands in PET-MAD: up to 12 hops that still have no saddle, and may decide the easiest path or the barrier that was asked for, get such bands from two starts, and keep the lower. Those have 7 to 35 images between their ends, whatever number the run has set, and springs of 5 eV/Å². FIRE moves them whole for up to 250 steps, and only then do their top images climb, by BFGS. They are given up 220 minutes into the search, and in this potential the search's other two limits on time are 180 minutes longer than usual. Within one search, any second potential only recalculates the energies, with no atom moved, and its figures aren't given here."]}, "run_times": {"this_calculation": ["The learned potential PET-MAD, relaxations and nudged elastic bands for an interstitial's hops, then single points of the smaller cell in PET-OMat (113 atoms, at least 4 paths, minima and saddles relaxed again with 225 atoms): 15 min on 16 vCPUs (AMD EPYC).", "The learned potential PET-OMat, relaxations and nudged elastic bands for an interstitial's hops, then single points of the smaller cell in PET-MAD (113 atoms, at least 6 paths, minima and saddles relaxed again with 225 atoms): 7.0 min on 16 vCPUs (AMD EPYC).", "Together these used 5.7 vCPU-hours."]}}